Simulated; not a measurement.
{"formula": "NaTlBeF4", "space_group": "P2_1/m", "property": "effective masses", "method": {"name": "r²SCAN+rVV10 without spin–orbit coupling or phonons, as the bare bands' conductivity masses, averaged over each edge's carriers at 300 K", "program": "The DFT code and BoltzTraP2 26.3.1", "known_error": "Without spin–orbit coupling, masses in compounds of Tl, Pb, Bi, Po or At can be far off, and in our tests on two lead chalcogenides were about four times the measured ones or more."}, "notes": ["The layers lie in the ab plane.", "A carrier's mass is the harmonic mean over directions.", "The distance to the next band is the least at one k-point, among the states within 0.1 eV of the edge.", "Spin–orbit coupling on its heavy atoms can change the masses markedly.", "Coordinates of k are in the reciprocal axes of the conventional cell.", "The remaining notes are on the crystal's structure and ground state.", "Without spin–orbit coupling, the gap in r²SCAN+rVV10 of a halide of Tl or Pb is typically about 10% too narrow.", "With spin–orbit coupling a gap in r²SCAN+rVV10 is usually too narrow, so it needn't be nearer the real one than the gap without."], "caution": "Some of these results are doubtful; see the notes after them.", "values": {"electron_mass_mₑ": 1.1, "electron_masses_by_direction_mₑ": {"along b": 0.57, "along a": 0.96, "normal to the ab plane": 31}, "electron_mass_within_layers_mₑ": 0.72, "electron_density_of_states_mass_mₑ": 3.1, "effective_density_of_conduction_states_at_300_K_per_cm3": 1.3e+20, "conduction_bottom_at": "near k = (0.5, 0.38, −0.5)", "distance_to_the_next_conduction_band_eV": 0.11, "hole_mass_mₑ": 2.1, "hole_masses_by_direction_mₑ": {"along b": 0.99, "at 13° from c": 4.3, "at 13° from the normal to the bc plane": 4.7}, "hole_mass_within_layers_mₑ": 1.6, "hole_density_of_states_mass_mₑ": 4.2, "effective_density_of_valence_states_at_300_K_per_cm3": 2.1e+20, "valence_top_at": "near k = (0, 0.38, 0.5)", "distance_to_the_next_valence_band_eV": 0.0}, "structure": {"cell": {"a": 4.958, "b": 5.361, "c": 7.309, "beta": 100.31}, "sites": [["Na", "2e", 0.1893, 0.25, 0.4777], ["Tl", "2e", 0.7889, 0.25, 0.885], ["Be", "2e", 0.6642, 0.25, 0.3147], ["F", "2e", 0.3721, 0.25, 0.2024], ["F", "2e", 0.6499, 0.25, 0.5273], ["F", "4f", 0.168, 0.5166, 0.718]], "relaxed_in": "r²SCAN+rVV10", "starting_structure": "a calculated one from the Alexandria database"}, "ground_state": {"method": "r²SCAN+rVV10", "program": "dft", "energy_above_hull_meV_per_atom": 14, "magnetic_order": "none"}, "notes_on_the_results": {"notes": ["A check of the slopes at some points suggests that the interpolation makes the holes about 7% too light."]}, "run_times": {"this_property": ["r²SCAN+rVV10 single point with band energies, 5 runs (14 atoms, 60 k-points): from 8 s (bands at 90 k-points) to 29 s (bands at 286 k-points) on 16 vCPUs (Intel Xeon), summing to 1.7 min.", "r²SCAN+rVV10 single point with band energies (14 atoms, 60 k-points, bands at 2 k-points): 14 s on 4 vCPUs (Intel Xeon).", "BoltzTraP2, band interpolation and Boltzmann transport (14 atoms, 4 bands, 591 irreducible k-points): 5 s on 4 vCPUs (AMD EPYC).", "Together these used 28 vCPU-minutes."]}}